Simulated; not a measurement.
{"formula": "In2TaF8", "space_group": "P-1", "property": "orbital make-up of the electronic states", "method": {"name": "r²SCAN+rVV10, with Löwdin's projections of the states", "program": "our DFT code", "known_error": "In our tests on 61 crystals, our DFT code and VASP agreed within 0.05 eV on a centre and 1 point on a share nine times in ten, but another choice of orbitals often changes a share by 10 to 60% of itself, and typically moves a centre by 0.1 eV, or by 0.3 for an early metal's d and 0.7 for a metal's p."}, "notes": ["Our DFT code projects the states on free atoms' orbitals, made orthogonal by Löwdin's method, and our own script averages over energy, so counts and shares are approximate.", "A shell's centre is the mean energy of the middle 80% of its filled states, over all its element's atoms, and its marks are the means around their 10% and 90% points. Its count includes its share of the bonds, so a formally empty shell has one too.", "What a shell has below the lowest energy that is counted, as in the 2s bands of N, O and F, is left out, so its count can be short.", "Energies are from the Fermi level, and states are counted down to −12 eV, or −17 for In 5s. A shell may have gaps between its marks, so its centre is a mean and needn't be a level. Weight in a distant band can pull a mark far out, and the centre too.", "Densities of states are of both spins, and are converged to about 5%, except beside narrow peaks and in dips. Those at the Fermi level are averaged over about 0.1 eV, so beside a steep edge they take in its tail.", "The rest of the states lies in shells that aren't named, such as most elements' outer s, or in no orbital, as between the atoms. Most metals' empty p shells aren't projected on, so their neighbours' counts and shares take in part of that weight.", "These states are calculated without spin–orbit coupling, which would split In 5p and Ta 5d."], "caution": "The crystal's structure or ground state is in some doubt; see the notes after the results.", "values": {"filled_shells": {"In 5s": {"electrons_per_atom": 1.2, "centre_eV": -4.19, "lower_mark_eV": -8.8, "upper_mark_eV": -0.3}, "In 5p": {"electrons_per_atom": 0.7, "centre_eV": -5.56, "lower_mark_eV": -8.6, "upper_mark_eV": -2.2}, "Ta 5d": {"electrons_per_atom": 2.0, "centre_eV": -8.6, "lower_mark_eV": -9.4, "upper_mark_eV": -7.5}, "F 2p": {"electrons_per_atom": 5.5, "centre_eV": -6.93, "lower_mark_eV": -8.8, "upper_mark_eV": -5.8}}, "states_at_the_fermi_level_per_eV_per_atom": 0.15, "mean_states_per_eV_per_atom_in_ranges_from_the_fermi_level": {"−1.5 to 0 eV": 0.061, "−0.3 to 0 eV": 0.12, "0 to 0.3 eV": 0.2, "0 to 1.5 eV": 0.42}, "shares_at_the_fermi_level_percent": {"In 5s": 66, "F 2p": 15, "In 5p": 11, "Ta 5d": 4, "the rest": 4}, "states_at_the_fermi_level_per_eV_per_atom_of_its_element": {"In 5s": 0.55, "In 5p": 0.095, "Ta 5d": 0.062, "F 2p": 0.032}}, "structure": {"cell": {"a": 4.535, "b": 5.954, "c": 7.485, "alpha": 65.83, "beta": 82.91, "gamma": 69.51}, "sites": [["In", "2i", 0.3647, 0.2819, 0.4464], ["Ta", "1a", 0, 0, 0], ["F", "2i", 0.0831, 0.1338, 0.1715], ["F", "2i", 0.1835, 0.6225, 0.527], ["F", "2i", 0.302, 0.117, 0.8186], ["F", "2i", 0.3064, 0.6629, 0.1322]], "relaxed_in": "r²SCAN+rVV10", "starting_structure": "a calculated one from the Alexandria database"}, "ground_state": {"method": "r²SCAN+rVV10", "program": "our DFT code", "energy_above_hull_meV_per_atom": 72, "magnetic_order": "none"}, "notes_on_the_results": {"notes": ["Within 1.5 eV of the Fermi level the density of states, per eV and atom and averaged over about 0.1 eV, is highest (1.67) at +1.35 eV. It stays above half of that from +1.18 to +1.48 eV. Unaveraged, it is under 0.002, as in a gap or a very light band, from about +0.52 to +1.02 eV.", "The remaining notes are on the crystal's structure and ground state.", "The crystal's relaxation moved far from the starting structure.", "The ground state's Fermi level lies about 1.4 eV above a gap of about 1.6 eV, with 1 electron between them for every 11 atoms, and about 0.5 eV below a gap of about 0.5 eV, with 1 hole between them for every 11 atoms.", "In our runs, under 1% of the halogen-rich crystals that began from a measured structure were metals without moments. So the real crystal may distort, split its valences or take moments, and have a gap, though HSE06 seldom opened one in such a metal's own structure."]}, "run_times": {"this_property": ["Our DFT code, r²SCAN+rVV10 single point with density of states (11 atoms, 315 k-points, 2,080-point k-mesh for the density of states): 50 s on 16 vCPUs (AMD EPYC)."]}}